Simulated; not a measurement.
{"formula": "C12H8CuN10", "space_group": "P2_1/c", "property": "effective masses", "method": {"name": "r²SCAN+rVV10 without spin–orbit coupling or phonons, as the bare bands' conductivity masses, averaged over each edge's carriers at 300 K", "program": "The DFT code and BoltzTraP2 26.3.1"}, "notes": ["A carrier's mass is the harmonic mean over directions.", "The distance to the next band is the least at one k-point, among the states within 0.1 eV of the edge.", "A density-of-states mass is that of one band with both spins which would hold as many carriers.", "The moments are held in their order, which a real crystal may have lost at 300 K. Another order, even of nearly the same energy, can halve or double a heavy mass.", "Values are capped at 50 mₑ. A heavier mass is only rough, and the interpolation's noise can make it far too light.", "Coordinates of k are in the reciprocal axes of the conventional cell.", "The remaining notes are on the crystal's structure and ground state.", "Without a U, the gap in r²SCAN+rVV10 of a compound with moments on an open d shell can be several times too narrow.", "r²SCAN+rVV10 can choose the wrong magnetic order, or give one to a crystal that really has none."], "caution": "Some of these results are doubtful; see the notes after them.", "structure": {"cell": {"a": 7.109, "b": 12.888, "c": 7.52, "beta": 99.94}, "sites": [["Cu", "2a", 0, 0, 0], ["C", "4e", 0.0532, 0.2256, 0.0135], ["C", "4e", 0.213, 0.5631, 0.1901], ["C", "4e", 0.2509, 0.5782, 0.8917], ["C", "4e", 0.3249, 0.1808, 0.5865], ["C", "4e", 0.3358, 0.1362, 0.0773], ["C", "4e", 0.4332, 0.2291, 0.1069], ["N", "4e", 0.1349, 0.1819, 0.5385], ["N", "4e", 0.1455, 0.1349, 0.0316], ["N", "4e", 0.1545, 0.546, 0.323], ["N", "4e", 0.2271, 0.5764, 0.7337], ["N", "4e", 0.3056, 0.5868, 0.064], ["H", "4e", 0.1008, 0.7215, 0.5257], ["H", "4e", 0.392, 0.1054, 0.6093], ["H", "4e", 0.4062, 0.0614, 0.0913], ["H", "4e", 0.4131, 0.7312, 0.3543]], "relaxed_in": "r²SCAN+rVV10", "starting_structure": "a measured one from the Crystallography Open Database"}, "values": {"electron_mass_mₑ": "over 50", "electron_masses_by_direction_mₑ": {"along b": "over 50", "at 4° from a": "over 50", "at 4° from the normal to the ab plane": "over 50"}, "electron_density_of_states_mass_mₑ": 15, "effective_density_of_conduction_states_at_300_K_per_cm3": 1.5e+21, "conduction_bottom_at": "near k = (0.1, 0, −0.3)", "distance_to_the_next_conduction_band_of_its_spin_eV": 0.0, "distance_to_the_conduction_bottom_of_the_other_spin_eV": 1.06, "hole_mass_mₑ": "over 50", "hole_masses_by_direction_mₑ": {"along c": 34, "along b": "over 50", "normal to the bc plane": "over 50"}, "hole_density_of_states_mass_mₑ": 13, "effective_density_of_valence_states_at_300_K_per_cm3": 1.2e+21, "valence_top_at": "Γ", "distance_to_the_next_valence_band_of_its_spin_eV": 0.0, "distance_to_the_valence_top_of_the_other_spin_eV": 0.23}, "ground_state": {"method": "r²SCAN+rVV10", "program": "dft", "energy_above_hull_meV_per_atom": 310, "magnetic_order": "ferromagnetic", "kind_of_order_is_decided_in_this_method": false}, "notes_on_the_results": {"notes": ["The conduction band comes within 0.02 eV of its bottom at Γ too.", "Electrons, whose edge lies at a point near k = (0.1, 0, −0.3): 130 mₑ along b, 170 at 4° from a and 280 at 4° from the normal to the ab plane, with a harmonic mean of 170. Their band comes within 0.02 eV of that edge at Γ, where the gap counts as direct. Their density-of-states mass, that of one band with both spins which would hold as many carriers as all their valleys do, is 15.5 mₑ. At the edge's own wavevector, the next band of its spin lies 0.02 eV higher. Among the states within 0.1 eV of the edge, that vertical distance falls to zero. The other spin's edge lies about 1.06 eV higher.", "Holes, whose edge lies at Γ: 33.6 mₑ along c, 140 along b and 1200 normal to the bc plane, with a harmonic mean of 79. Their density-of-states mass, that of one band with both spins which would hold as many carriers as all their valleys do, is 13.1 mₑ. At the edge's own wavevector, the next band of its spin lies 0.03 eV lower. Among the states within 0.1 eV of the edge, that vertical distance falls to zero. The other spin's edge lies about 0.23 eV lower.", "HSE06 puts the conduction bottom near k = (0.08, 0, −0.46), so the electrons' masses may differ from these.", "HSE06 puts the valence top near k = (0.08, 0, −0.46), so the holes' masses may differ from these.", "The gap of these bands, 1.75 eV, is well under HSE06's, 4.00, but HSE06 can overstate the gaps of such compounds, so either may be the nearer.", "The remaining notes are on the crystal's structure and ground state.", "Its volume ends 7% smaller than in the measured structure from which it began. The calculation leaves out thermal and zero-point expansion.", "The magnetic order is undecided, since the lowest states are too close to rank with confidence. The spins lie 7.1 Å or more apart and hardly couple, so they would be paramagnetic at all but the lowest temperatures."], "on_the_method": {"known_error": "We have no test on magnets or on bands as narrow as its electrons' and holes', whose masses depend strongly on the functional, and whose real carriers often hop as small polarons."}}, "run_times": {"this_property": ["r²SCAN+rVV10 single point with band energies, 5 runs (62 atoms, 60 k-points, spin-polarised): from 34 s (bands at 2 k-points) to 2.6 min (bands at 320 k-points) on 16 vCPUs (AMD EPYC), summing to 7.6 min.", "BoltzTraP2, band interpolation and Boltzmann transport (62 atoms, 13 bands, 38 irreducible k-points): 5 s on 4 vCPUs (AMD EPYC).", "Together these used 2.0 vCPU-hours."]}}